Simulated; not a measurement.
{"formula": "Na2BiInI6", "space_group": "R3", "property": "orbital make-up of the electronic states", "method": {"name": "r²SCAN+rVV10, with Löwdin's projections of the states", "program": "our DFT code", "known_error": "In our tests on 61 crystals, our DFT code and VASP agreed within 0.05 eV on a centre and 1 point on a share nine times in ten, but another choice of orbitals often changes a share by 10 to 60% of itself, and typically moves a centre by 0.1 eV, or by 0.3 for an early metal's d and 0.7 for a metal's p."}, "notes": ["Our DFT code projects the states on free atoms' orbitals, made orthogonal by Löwdin's method, and our own script averages over energy, so counts and shares are approximate.", "A shell's centre is the mean energy of the middle 80% of its filled states, over all its element's atoms, and its marks are the means around their 10% and 90% points. Its count includes its share of the bonds, so a formally empty shell has one too.", "Energies are from the valence-band top, and states are counted down to −17 eV. A shell may have gaps between its marks, so its centre is a mean and needn't be a level. Weight in a distant band can pull a mark far out, and the centre too.", "The shares of the highest filled and the lowest empty state are means over any states that are degenerate with them. Those within 0.3 eV can differ, since a flatter band nearby can outweigh that state.", "The rest of the states lies in shells that aren't named, such as most elements' outer s, or in no orbital, as between the atoms. Most metals' empty p shells aren't projected on, so their neighbours' counts and shares take in part of that weight.", "These states are calculated without spin–orbit coupling, which would split Bi 6p, I 5p and In 5p, and could mix or swap the make-up of the band edges.", "The remaining notes are on the crystal's structure and ground state.", "Without spin–orbit coupling, the gap in r²SCAN+rVV10 of a compound of Pb, Bi or Po can be far wider than the real one, as it is in PbTe and Bi₂Te₃.", "With spin–orbit coupling a gap in r²SCAN+rVV10 is usually too narrow, so it needn't be nearer the real one than the gap without."], "structure": {"cell": {"a": 7.942, "c": 22.186}, "sites": [["Na", "3a", 0, 0, 0], ["Na", "3a", 0, 0, 0.4882], ["Bi", "3a", 0, 0, 0.6725], ["In", "3a", 0, 0, 0.182], ["I", "9b", 0.0026, 0.3439, 0.4156], ["I", "9b", 0.0281, 0.709, 0.5866]], "relaxed_in": "r²SCAN+rVV10", "starting_structure": "a calculated one from the Alexandria database"}, "values": {"filled_shells": {"Bi 6s": {"electrons_per_atom": 2.0, "centre_eV": -11.16, "lower_mark_eV": -13.5, "upper_mark_eV": -5.5}, "Bi 6p": {"electrons_per_atom": 2.3, "centre_eV": null, "lower_mark_eV": null, "upper_mark_eV": -2.8}, "In 5s": {"electrons_per_atom": 1.9, "centre_eV": -3.0, "lower_mark_eV": -4.9, "upper_mark_eV": -0.4}, "In 5p": {"electrons_per_atom": 1.0, "centre_eV": null, "lower_mark_eV": null, "upper_mark_eV": -2.0}, "I 5p": {"electrons_per_atom": 5.4, "centre_eV": -2.32, "lower_mark_eV": -3.9, "upper_mark_eV": -1.5}}, "shares_within_0.3_eV_of_the_valence_band_top_percent": {"I 5p": 57, "In 5s": 34, "Bi 6p": 3, "Bi 6s": 2, "In 5p": 1, "the rest": 3}, "shares_within_0.3_eV_of_the_conduction_band_bottom_percent": {"Bi 6p": 49, "I 5p": 23, "In 5p": 16, "the rest": 11}, "shares_of_the_highest_filled_state_percent": {"I 5p": 58, "In 5s": 34, "Bi 6s": 4, "Bi 6p": 1, "the rest": 3}, "shares_of_the_lowest_empty_state_percent": {"Bi 6p": 48, "In 5p": 20, "I 5p": 19, "the rest": 12}}, "ground_state": {"method": "r²SCAN+rVV10", "program": "our DFT code", "energy_above_hull_meV_per_atom": 44, "magnetic_order": "none"}, "notes_on_the_results": {"notes": ["Part of Bi 6p lies far down, among the s bands, which pull its lower mark down to −10.6 eV, and can pull its centre too, which comes out at −4.41 eV, so neither is given as a value.", "Part of In 5p lies far down, among the s bands, which pull its lower mark down to −12.6 eV, and can pull its centre too, which comes out at −4.31 eV, so neither is given as a value."]}, "run_times": {"this_property": ["Our DFT code, r²SCAN+rVV10 single point with density of states (10 atoms, 4×4×4 k-mesh, 9×9×9 k-mesh for the density of states): 1.9 min on 16 vCPUs (Intel Xeon)."]}}